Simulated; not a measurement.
{"formula": "Sc2TeS", "space_group": "R3m", "property": "phonon-limited electrical resistivity", "method": {"name": "An attempt at harmonic phonons and their coupling to the electrons by linear response in r²SCAN, without spin–orbit coupling, and then at the Boltzmann equation, whose result our own script scales to the converged plasma energy", "program": "dft"}, "notes": ["Te and S are ordered here on sites with like surroundings, over which a real sample may mix them at random. The resistivity is the ordered model's. Scattering by disorder is left out, and can far outweigh the phonons', so the disordered alloy's may be many times higher.", "The DFT code relaxed the crystal again in r²SCAN, where its volume is the same. Linear response gave its harmonic phonons and their coupling to the electrons, on a mesh that stands for a supercell 11 Å wide. The electrons' smearing of 0.4 eV, with which the phonons were calculated, can hide a weak charge-density wave. For the sums over the Fermi surface, the phonons and their coupling were interpolated onto a much denser mesh."], "caution": "Some of these results are doubtful; see the notes after them.", "structure": {"cell": {"a": 3.809, "c": 20.165}, "sites": [["Sc", "3a", 0, 0, 0], ["Sc", "3a", 0, 0, 0.197], ["Te", "3a", 0, 0, 0.4306], ["S", "3a", 0, 0, 0.6013]], "relaxed_in": "r²SCAN", "starting_structure": "a calculated one from the Alexandria database"}, "values": {"resistivity_300K_microohm_cm": null}, "ground_state": {"method": "r²SCAN", "program": "dft", "energy_above_hull_meV_per_atom": 41, "magnetic_order": "none"}, "notes_on_the_results": {"notes": ["No value is given. It is a semimetal or a poor metal, with a plasma energy of 1.0 eV in r²SCAN, whose few carriers depend too much on the functional and the mesh.", "The run's numbers follow all the same. They may be far off.", "By the Boltzmann equation, phonons give a perfect crystal 75.3 μΩ cm at 300 K, as the inverse of its mean conductivity. It is 59.4 in the plane of a and b, and 163 along c.", "Carriers, in r²SCAN: a plasma energy of 0.98 eV, 0.12 states per eV per atom at the Fermi level, and a root mean square speed of 0.26 × 10⁶ m/s. The plasma energy is a root mean square over directions. It is 1.09 in the plane of a and b, and 0.676 along c.", "Scattering: λ = 0.07, and λ_tr = 0.07 with each collision counted by how much it turns the current. Half of λ_tr comes from phonons under 24.2 meV. The lifetime, by Drude's formula, is 68.3 fs.", "In μΩ cm, the resistivity is 1207 λ_tr over the square of the plasma energy in eV, times 0.92 for how fully 300 K excites the phonons, and times 0.94 for the rest: the current favours the states that scatter least, and the bands change within kT of the Fermi level. With only the temperature and the phonons' excitation changed, as in Ziman's formula, it rises by 0.384% per K at 300 K, and falls to 8.86 μΩ cm at 77 K, where that formula errs high. Half of the resistivity at 77 K comes from phonons under 19.6 meV.", "The mean free path, weighted by the current, is 20.5 nm. A square wire 8 nm wide along the best of three directions at right angles would have 155 μΩ cm, if its walls scatter every electron diffusely. Wires in other directions may differ: in our two tests on cubic metals, they gave up to 7% more in NiAl, and about twice as much in ReO₃.", "By Drude's formula, the resistivity is scaled from the plasma energy on the Fermi surface's mesh to the converged one. The mean free path isn't scaled, and its change with the mesh isn't given. With an eighth of the points on the mesh for the Fermi surface, the resistivity comes out 2% lower, and changes by up to 3% along single directions, and the wire's differs by 1%. The full mesh's density of states is within 3% of the converged one. The phonons' own mesh wasn't refined. At q = (0, 0, 1.5) and q = (0.5, 0, 0.5) in the reciprocal axes of the cell that is given, where a distortion would double the primitive cell, the phonons are merely interpolated, so an instability there could be missed.", "The remaining notes are on the crystal's structure and ground state.", "The crystal lies 41 meV per atom above another structure of this formula, one built by analogy with a form of Sc₂CTe, in space group P6_3/mmc.", "The ground state's bands, in r²SCAN, touch or overlap only slightly, and that functional can close a real gap."], "on_the_method": {"known_error": "In our tests it gave 0.35 to 1.6 times the measured resistivities of 37 compounds, and typically 0.85 times. Those runs had passed the checks that this one failed."}}, "run_times": {"this_property": ["r²SCAN single point (4 atoms, 108 k-points): 3 s on 4 vCPUs (Intel Xeon 6975P-C).", "r²SCAN relaxation, 2 runs (4 atoms, 2 steps): 11 s (500 k-points) and 41 s (2,916 k-points) on 4 vCPUs (Intel Xeon).", "r²SCAN DFPT electron–phonon coupling with its ground state, Boltzmann resistivity and Eliashberg equations (4 atoms, 432 k-points, 16-point q-mesh, 8,192-point fine k- and q-mesh): 8.4 min on 16 vCPUs (AMD EPYC).", "Together these used 2.3 vCPU-hours."]}}